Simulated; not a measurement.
{"formula": "Sm2Zr2O7", "space_group": "Fd-3m", "property": "relaxed structure and formation energy", "method": {"name": "r²SCAN", "program": "our DFT code", "known_error": "On compounds of trivalent lanthanides with 4f in the core in our tests, it missed measured volumes by 1.5% and five formation enthalpies by 0.1 eV per atom on average. Its competing phases and elements may have used any of our builds. Put on one zero, their energies agreed within 0.13 meV per atom in nine of ten, but about one magnetic run in fifty ended in another state."}, "notes": ["A learned potential took the relaxation's first steps, and DFT finished it. No distortion of lower symmetry was looked for, except any that an order of spins or orbitals brings, so the crystal may be unstable against one.", "The hull is built from a list of measured and predicted phases of these elements, in the same method. Most of those were relaxed by a learned potential and then loosely by DFT, which in a few left the potential's cell as it was.", "A label such as O1 counts that element's sites, in the structure's order.", "The formation energy is relative to rhombohedral Sm, ω-Zr (lower in r²SCAN than its usual form) and O₂ molecules.", "Sm is calculated as trivalent, with its 4f electrons held in the core, so their moment and levels are left out. Its PAW file is pslibrary's, regenerated with an added f projector that was set by agreement with VASP.", "Holding 4f in the core leaves false steps in formation energy from one lanthanide to the next. In our tests against measurement, and relative to La₂O₃, the sesquioxides in plain r²SCAN are bound too weakly by 0.4 eV for each Pr, 0.25 for Nd and 0.1 for Sm, and too strongly by up to 0.1 for Tb to Er and 0.2 for Tm. Gd's and Lu's, with 4f in the valence, are 0.15 and 0.2 too weak on that scale. The steps are smaller in alloys. The energy above the hull mostly cancels these steps. A frozen 4f shell overstates the lanthanides' contraction. In our r²SCAN tests against measured cells, insulators' volumes were typically 2% too large with Pr or Nd and 1 to 2% too small with Dy to Tm, against 0.5% too large with Y, La or Lu. Sm's empty 4f level may really lie below the conduction band, and narrow the gap.", "The gap in r²SCAN is usually too narrow, unless a real 4f level lies inside it."], "values": {"formation_energy_eV_per_atom": -3.775, "energy_above_hull_meV_per_atom": 0, "band_gap_eV": 3.81, "gap_is_direct": false, "least_direct_gap_eV": 3.83, "density_g_per_cm3": 6.6, "volume_Å3_per_atom": 13.61, "magnetic_order_without_4f_moments": "none", "dimensions_of_bonding": 3, "is_polar": false, "nearest_neighbours_Å": {"Zr–O": 2.09, "Sm–O": 2.3}, "neighbours": {"Sm": "8 O (2 at 2.30 and 6 at 2.56 Å) [distorted SmO₈ cube]", "Zr": "6 O at 2.09 Å [ZrO₆ octahedron, angles 81 to 99°]", "O1": "4 Sm at 2.30 Å", "O2": "2 Zr at 2.09 Å (128° apart) and 2 Sm at 2.56 Å"}, "shortest_distances_of_other_pairs_Å": {"Sm–Sm": 3.75, "Sm–Zr": 3.75, "Zr–Zr": 3.75}, "lowest_mixture_of_other_formulas": [{"formula": "Sm4Zr3O12", "space_group": "P-1", "share_of_atoms": 0.864, "formation_energy_eV_per_atom": -3.779, "structure_is_by_analogy": true}, {"formula": "ZrO2", "space_group": "P2_1/c", "share_of_atoms": 0.136, "formation_energy_eV_per_atom": -3.742, "structure_is_from": "the Materials Project"}], "energy_above_that_mixture_meV_per_atom": 0}, "measured": ["The measured bulk modulus is 173 GPa (quoted by Zhang et al., Scientific Reports, 2017).", "The measured isotropic shear modulus is 91 GPa (quoted by Zhang et al., Scientific Reports, 2017).", "The measured isotropic Young's modulus is 220.1 GPa, from pulse-echo speeds of sound, on a sintered polycrystal (Wright et al., arXiv:1912.11734, 2019).", "The measured isotropic Poisson's ratio is 0.278 (quoted by Zhang et al., Scientific Reports, 2017).", "The measured heat capacity is 21.47 J/(K·mol of atoms), at 298 K, by adiabatic calorimetry (Kopan’ et al., Powder Metallurgy and Metal Ceramics, 2010).", "The measured thermal conductivity of the lattice is 2.04 W/(m K), at room temperature, by laser flash analysis, on a polycrystal (Wright et al., arXiv:1912.11734, 2019).", "Measured: density 6490 kg/m³.", "Measured: formation enthalpy -973 kcal/mol (298 K)."], "structure": {"origin_choice": 2, "cell": {"a": 10.619}, "sites": [["Sm", "16c", 0, 0, 0], ["Zr", "16d", 0.5, 0.5, 0.5], ["O", "8a", 0.125, 0.125, 0.125], ["O", "48f", 0.4133, 0.125, 0.125]], "relaxed_in": "r²SCAN", "before_relaxation": {"source": "a calculated one from the Materials Project", "space_group": "Fd-3m", "origin_choice": 2, "cell": {"a": 10.623}, "sites": [["Sm", "16c", 0, 0, 0], ["Zr", "16d", 0.5, 0.5, 0.5], ["O", "8a", 0.125, 0.125, 0.125], ["O", "48f", 0.4133, 0.125, 0.125]]}}, "notes_on_the_results": {"notes": ["Through its 8 O, Sm shares edges with 6 Sm and 6 Zr. Through its 6 O, Zr shares edges with 6 Sm, and corners with 6 Zr (Zr–O–Zr 128°).", "Learned potentials relaxed some other structures of this formula and put them higher, and DFT didn't calculate them, so one may still be lower. The nearest are in space groups P2_1 and P2_1/c, and are estimated to lie about 25 and 115 meV per atom higher.", "The relaxed crystal is itself among the listed phases, one from the Materials Project, and the Materials Project or the COD lists a sample in its space group.", "No moments survive from a start with parallel spins.", "The band gap is indirect, from X to Γ. The least direct gap lies at Γ."]}, "run_times": {"relaxation_and_ground_state": ["The learned potential PET-OMat, first guess at the structure, which DFT may not use (22 atoms): 14 s on 4 vCPUs (AMD EPYC).", "Our DFT code, r²SCAN single point, 2 runs (22 atoms): 10 s (3×3×3 k-mesh, spin-polarised) and 10 s (5×5×5 k-mesh) on 4 vCPUs (AMD EPYC).", "Our DFT code, r²SCAN relaxation (22 atoms, 3×3×3 k-mesh, 5 steps): 10 s on 4 vCPUs (AMD EPYC).", "Our DFT code, r²SCAN single point with band energies, 2 runs (22 atoms, 3×3×3 k-mesh): 8 s (bands at 5 k-points) and 11 s (bands at 20 k-points) on 4 vCPUs (AMD EPYC).", "Together these used 4.2 vCPU-minutes."]}}